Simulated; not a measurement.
{"material": "amorphous Ti₆₀Zr₄₀", "nominal_atomic_percent": {"Ti": 60.0, "Zr": 40.0}, "how_its_cells_were_made": "The learned potential PET-MAD-S 1.6 cooled 6 melts of about 100 atoms (starting temperature 1600 to 1800 K) at 14 to 130 K/ps, with its pressure corrected to DFT's, to 45% of their starting temperature, and then to 300 K in a few ps. VASP, in r²SCAN at one k-point, without spin, then relaxed each glass's atoms and volume at 0 K. So fast a quench leaves more disorder than a real glass has, and the composition may really crystallise or unmix.", "cells": 4, "density": {"method": "The volume that VASP's r²SCAN gave after the learned potential's quench.", "known_error": "Against 31 measured amorphous metals it was 3% high on average, and its root-mean-square error in a change was 9%.", "g_per_cm3": 5.49}, "resistivity": {"method": "Calculated by the Kubo–Greenwood formula, in r²SCAN without spin, by our plane-wave PAW DFT code, at 500 eV on a shifted 3×3×3 mesh. The formula's delta function is broadened to a half-width of 0.1 eV at 1/e of its height. The cells' conductivities are averaged over the axes and then over the cells. The structure is VASP's relaxed one, with no thermal motion, so the temperature enters only by the Fermi function. Spin–orbit coupling, localisation beyond the cell, and a real sample's impurities, voids and surfaces are left out.", "known_error": "It narrowly missed our bar on 93 measured amorphous metals with under 40% of Mn, Fe and Co. It was about 10% low on average, and the root-mean-square error of the logarithm was 26% (32% among films), against 53% for one constant. By a split made afterwards, the 71 that are based on transition metals give 21% against 28%, with 83% of clearly different pairs in the right order, where our bar is 85%. All ten that measure over 300 µΩ cm came out at 0.4 to 0.7 of that. Only one of the 93 held nitrogen, and none was a boride or phosphide of an early transition metal.", "numerical_tests": "In tests on other cells, a 4×4×4 mesh moved seven resistivities by −2 to +7%. In PBEsol, 200 atoms moved three glasses' by about 1%, and raised a better conductor's by 19%. Our own sum on VASP's matrix elements agreed within 3% in three cells, in r²SCAN and PBEsol.", "cautions": ["Some of these results are doubtful; see the notes after them."], "at_300_k_microohm_cm": 167.0, "its_standard_error_over_the_cells": 4.0, "by_cell_microohm_cm": {"1": 175.0, "2": 161.0, "3": 160.0, "4": 175.0}, "at_other_broadenings_microohm_cm": {"0.05 eV": 171.0, "0.2 eV": 163.0, "0.4 eV": 155.0}, "notes_on_the_results": {"cautions": ["In cells 1, 2 and 4, Bragg reflections are stronger than in most of our glasses, and such partial order can lower the resistivity.", "In cells 1, 2 and 4, the program found no broadening at which the conductivity is level at 300 K.", "Among the checked alloys that were calculated at 100 to 200 µΩ cm, one constant did as well as this method (22%), so a small difference from another such alloy may not be real."]}}, "thermal_conductivity": {"method": "The electrons' part is from the same Kubo–Greenwood sums, in r²SCAN without spin, by our plane-wave PAW DFT code. The vibrations' part is by the harmonic theory of Allen and Feldman, in r²SCAN without spin, by our plane-wave PAW DFT code. That relaxed the atoms of cells 1 and 2 again, and found the force constants by perturbation theory, at 500 eV and Γ with the levels smeared by 0.2 eV. They were interpolated to 4×4×4 wavevectors, and the theory's delta function was given a standard deviation of 0.53 to 0.54 meV. The structure is frozen at every temperature. Anharmonicity and the long free paths of sound waves are left out.", "known_error": "It failed our check on 17 totals from laboratories, with a root-mean-square error of the logarithm of 44%, against 42% for a guess from one resistivity for all. Without one paper's three Fe–Sn films, whose values are indirect, those are 27 and 39%. By a split made afterwards, the seven non-magnetic ones, all bulk glasses of Zr or Pd, give 9 and 15%, but are too few to judge by. The electrons' part has the resistivity's error. In five non-magnetic glasses the vibrations' part was 0.4 to 0.8 of what the measured total leaves after the Wiedemann–Franz law. Only room temperature was compared.", "cautions": ["Some of these results are doubtful; see the notes after them."], "total_at_300_k_w_per_m_k": 5.11, "electrons_part_at_300_k_w_per_m_k": 4.4, "their_lorenz_number_v2_per_k2": 2.46e-08, "vibrations_part_at_300_k_w_per_m_k": 0.7, "total_by_temperature_w_per_m_k": {"100 K": 2.0, "150 K": 2.82, "200 K": 3.59, "250 K": 4.35, "300 K": 5.11, "400 K": 6.63, "500 K": 8.18, "600 K": 9.75}, "notes_on_the_results": {"cautions": ["In cell 2, some interpolated modes away from Γ are imaginary, and are left out."]}}, "thermopower": {"method": "The same Kubo–Greenwood sums, in r²SCAN without spin, by our plane-wave PAW DFT code.", "known_error": "It isn't converged in the mesh or the broadening, and halving or doubling that flipped its sign in about a third of 270 alloys. In three papers' nine glasses, eight of them based on Ca or Ga, its sign was right, and its root-mean-square error was 4 µV/K, against 6 for guessing zero. It didn't follow their changes with composition.", "at_300_k_microvolt_per_k": 2.7, "its_standard_error_over_the_cells": 1.0, "at_other_broadenings_microvolt_per_k": {"0.05 eV": 1.5, "0.2 eV": 1.6}}, "density_of_states": {"method": "Our sums over the same levels, in r²SCAN without spin, by our plane-wave PAW DFT code, each broadened by exp(−x²/s²) with s = 0.15 eV, and counting both spins.", "known_error": "It wasn't checked against measurements. A measured Sommerfeld coefficient is larger than the bare one, by the electrons' coupling to vibrations and spins.", "at_the_fermi_level_per_ev_and_atom": 1.2, "bare_sommerfeld_coefficient_mj_per_k2_and_mole_of_atoms": 2.9, "by_depth_below_the_fermi_level_per_ev_and_atom": {"0.5 eV": 1.47, "1 eV": 1.48, "1.5 eV": 1.17, "2 eV": 1.01, "2.5 eV": 1.04, "3 eV": 0.42, "3.5 eV": 0.27, "4 eV": 0.14, "4.5 eV": 0.13, "5 eV": 0.11, "5.5 eV": 0.06, "6 eV": 0.02, "6.5 eV": 0.0, "7 eV": 0.0, "7.5 eV": 0.0, "8 eV": 0.0}}, "thermodynamics": {"method": "Our harmonic sums over the modes of cells 1 and 2, in r²SCAN without spin, by our plane-wave PAW DFT code, at constant volume and with no part for electrons or spins.", "known_error": "They weren't checked against measurements. They leave out anharmonicity, expansion, the glass transition and the configurational entropy.", "heat_capacity_j_per_g_k": {"100 K": 0.246, "150 K": 0.308, "200 K": 0.337, "250 K": 0.352, "300 K": 0.361, "400 K": 0.37, "500 K": 0.374, "600 K": 0.377}, "vibrational_entropy_at_300_k_j_per_k_and_mole_of_atoms": 34.6, "zero_point_energy_mev_per_atom": 30.1}, "notes_on_the_results": {"remarks": ["3 of the 6 melts showed Bragg peaks at first, and ended amorphous only when cooled again, faster.", "2 of the 6 melts ended with crystallites or stacked layers, and are left out."]}, "run_times": ["r²SCAN ground state and Kubo–Greenwood sums in our DFT code, 4 runs (100 atoms): 347 to 410 s each on 16 vCPUs (AMD EPYC).", "r²SCAN relaxation, perturbation theory and Allen–Feldman sums in our DFT code, 2 runs (100 atoms): 3,459 to 3,531 s each on 16 vCPUs (AMD EPYC)."]}